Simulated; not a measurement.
{"property": "migration barrier of a dopant or an impurity", "host": "GeO2", "host_structure": "rutile", "guest": "Ti", "defect": "interstitial Ti", "charge": 2, "unpaired_electrons": 0, "choice_of_charge": "A rough first look in r²SCAN tried the charges +4, +3 and +2. This one was taken as the lowest of those over part of the gap. It needn't be the stable one at a given Fermi level.", "definition": "The highest point of the lowest path that was found on which the guest can travel without end in at least one direction, counted from the defect's lowest form (a form is a relaxed local minimum), at a fixed charge and spin. As for diffusion in equilibrium, the path needn't pass through that form, though a guest that starts there has to get out of it first. The guest may take a host atom's site while that atom stays beside it (within 3.3 Å for the lowest form, unless the path has a lower one, and about 4.7 Å on the way, or 0.3 Å more in the larger cell). It leaves out the energy to form the defect, and any trapping at others.", "method": "Plane-wave PAW DFT in our DFT code, on the host's r²SCAN lattice, with the supercell fixed and all atoms free. Forms were relaxed from many starts and joined by climbing-image elastic bands, in r²SCAN at 420 eV, in 96 sites with one mean-value k-point. The search then went on from its low forms and hops in 288 sites with one mean-value k-point. In all it took 119 relaxations and 114 bands in r²SCAN. r²SCAN's barrier is from single points on the deciding structures, at 520 eV with 2×2×2 k-points. HSE06's adds to each of those the change from r²SCAN to HSE06 in the 96-site cell, where both relaxed the forms and the bands. HSE06 had no search of its own. The barrier has no spin polarisation. Single points at 420 eV, with the searches' k-points, then tested the lowest form and the highest saddle against r²SCAN's triplet and, if that lay under 2.5 eV above, against a start with opposite spins. Warnings about magnetism can come from those. A charged cell has a uniform background, and no correction, which would nearly cancel in a barrier. There is no zero-point, thermal, spin–orbit or added dispersion term.", "known_errors": "Against measured barriers of interstitials, r²SCAN missed 13 in covalent semiconductors, mostly silicon, by 0.11 eV on average (at worst 0.75 too low); 5 of H, Li and He in TiO₂, SnO₂ and In₂O₃ by 0.42 eV on average (at worst 1.15 too low); and 10 loosely measured ones, most in nitrides, by 0.43 eV on average (at worst 1.15 too low). HSE06 did about as well. None was of a halogen or in HfO₂, ZrO₂ or Al₂O₃, and a measured barrier can include trapping or be along a harder direction. The search can miss a lower form or path. A second one, with other random starts and twice the effort, moved 3 of 97 barriers by over 0.1 eV. VASP, on the same structures, came within 0.02 eV of 18 r²SCAN barriers of closed-shell defects in hosts with a gap, on average, and 0.11 at worst.", "doubts": ["Some of these results are doubtful; see the notes after them."], "migration_barrier_eV": {"r2SCAN": 2.11, "HSE06": 2.24}, "r2SCAN_barrier_is_for_travel": "along [0 0 1]", "directions": {"about": "These are r²SCAN's as relaxed, and those by extent count from form A. Directions and planes are in the conventional cell, and stand for their equivalents, which together may span more dimensions than one path does. All but the lowest had a lighter search, and so are upper bounds.", "r2SCAN_barriers_by_extent_of_travel_eV": {"along [0 0 1]": 2.11, "in all three dimensions": 2.28}, "if_it_never_rests_on_a_host_site": {"r2SCAN_barrier_eV": 1.85, "from_a_form_whose_r2SCAN_energy_is_eV": 0.26, "which_is": "Ti between the sites. Nearest to the guest are 4 O at 1.84 to 1.96 Å."}}, "path": {"about": "Structures and energies here are r²SCAN's as relaxed, before the final single points, and energies count from form A. A letter stands for all of a form's copies by symmetry, and a hop may be taken either way. Up to five of the lowest forms are listed, with those on the path. Other atoms than those named may lie well off their sites.", "forms": {"A": {"r2SCAN_energy_eV": 0.0, "is": "Ti on a site of Ge, with a displaced Ge atom 3.2 Å from it. Nearest to the guest are 6 O at 1.90 to 1.98 Å."}, "B": {"r2SCAN_energy_eV": 0.26, "is": "Ti between the sites. Nearest to the guest are 4 O at 1.84 to 1.96 Å."}, "C": {"r2SCAN_energy_eV": 0.28, "is": "Ti on a site of Ge, with a displaced Ge atom 2.9 Å from it. Nearest to the guest are 6 O at 1.82 to 2.14 Å."}, "D": {"r2SCAN_energy_eV": 0.33, "is": "Ti on a site of Ge, with a displaced Ge atom 3.2 Å from it. Nearest to the guest are 6 O at 1.84 to 1.99 Å."}, "E": {"r2SCAN_energy_eV": 1.54, "is": "Ti between the sites. Nearest to the guest are 5 O at 1.84 to 2.02 Å."}}, "hops": [{"hop": 1, "between": ["B", "B"], "largest_moves": "Ti by 1.6 Å", "r2SCAN_energies_along_it_eV": [0.26, 0.59, 1.5, 1.55, 2.11, 0.26], "is_the_highest": true, "its_moments_or_occupations_change_on_the_way": true}], "a_sequence_of_hops_that_repeats": [1], "at_the_highest_saddle": "Nearest to the guest are 5 O at 1.79 to 2.14 Å.", "r2SCAN_top_of_the_lowest_path_found_that_passes_through_A_as_relaxed_eV": 2.49, "in_HSE06": "Its value is from another path than this one, which comes close in r²SCAN."}, "r2SCAN_as_relaxed_by_sites_in_the_supercell_eV": {"96": 2.03, "288": 2.11, "96, for the larger cell's form and saddle": 2.03}, "structures": {"about": "The cells are the host's r²SCAN ones. The atoms are those within 4.5 Å of the guest, in Å from it, as r²SCAN relaxed them. The saddle needn't lie beside the lowest form.", "space_group": "P4_2/mnm (136)", "conventional_cell_ang": [[4.41, 0.0, 0.0], [0.0, 4.41, 0.0], [0.0, 0.0, 2.87]], "supercell_ang": [[8.821, 8.821, 8.609], [8.821, -8.821, -8.609], [-8.821, 8.821, -8.609]], "lowest_form": ["Ti 0.00 0.00 0.00", "O -0.98 -0.99 -1.30", "O 0.98 0.99 -1.30", "O -0.88 -0.88 1.45", "O 0.88 0.88 1.45", "O 1.40 -1.40 -0.10", "O -1.40 1.40 -0.10", "Ge 0.00 0.00 2.84", "Ge 0.25 1.10 -2.95", "Ge -0.25 -1.11 -2.95", "O -1.34 1.34 2.80", "O 1.35 -1.34 2.80", "Ge -2.21 2.21 1.37", "Ge 2.21 -2.21 1.37", "O -1.41 -3.11 -0.04", "O 1.41 3.11 -0.04", "O -3.14 -1.38 -0.02", "O 3.14 1.38 -0.02", "Ge -2.22 -2.22 1.40", "Ge 2.22 2.22 1.40", "Ge -2.36 -2.25 -1.43", "Ge 2.36 2.25 -1.43", "Ge -2.34 2.31 -1.47", "Ge 2.34 -2.30 -1.47", "O -1.48 1.53 -2.94", "O 1.48 -1.52 -2.94", "O 0.85 -3.55 1.36", "O -0.84 3.55 1.36", "O -3.56 0.85 1.36", "O 3.56 -0.85 1.36", "O -3.57 0.86 -1.50", "O 0.88 -3.57 -1.50", "O 3.57 -0.86 -1.50", "O -0.88 3.57 -1.50", "O -1.20 -2.85 -2.95", "O 1.20 2.85 -2.95", "O -1.36 -3.08 2.82", "O -3.08 -1.36 2.82", "O 1.36 3.08 2.82", "O 3.08 1.36 2.82", "O -3.12 3.11 -0.04", "O 3.12 -3.11 -0.04", "Ge -0.01 -4.42 -0.07", "Ge 0.01 4.42 -0.07", "O -0.86 -0.86 4.26", "O 0.86 0.86 4.26", "Ge -4.45 0.02 -0.06", "Ge 4.45 -0.01 -0.06", "O -3.06 -1.35 -2.95", "O 3.06 1.35 -2.95"], "highest_saddle": ["Ti 0.00 0.00 0.00", "O -0.50 1.27 -1.16", "O -1.17 -1.43 0.52", "O 1.85 0.52 0.20", "O -0.58 0.87 1.69", "O 1.01 -1.55 -1.06", "Ge -2.12 -0.46 -1.28", "Ge 0.44 2.48 0.22", "O 1.11 -1.63 1.65", "Ge -2.07 -0.41 1.82", "Ge 0.30 -2.76 0.32", "O -2.74 0.47 0.28", "Ge 2.71 -0.33 -1.20", "O 1.68 0.53 -2.57", "Ge 2.63 -0.36 1.70", "O -1.09 -1.25 -2.69", "Ge 0.36 1.95 -2.68", "O 1.28 2.88 -1.28", "O 1.21 2.77 1.77", "O -1.09 3.34 0.27", "O 1.68 0.51 3.09", "O -1.09 -1.25 3.20", "Ge 0.28 1.81 3.12", "O -0.56 -3.42 -1.16", "Ge 0.28 -2.54 -2.61", "O 3.43 -1.25 0.26", "O -2.78 0.52 -2.66", "O -3.33 -1.77 -1.18", "O -0.50 -3.51 1.76", "Ge 0.31 -2.53 3.15", "O -3.36 -1.71 1.72", "O -0.53 1.02 -4.03", "O 3.94 1.03 -1.19", "O 1.71 -3.90 0.26", "O -2.80 0.52 3.20", "O -1.02 3.26 -2.61", "O 3.90 1.01 1.69", "O -3.22 2.72 -1.17", "O 3.37 -1.23 -2.62"]}, "notes_on_the_results": {"doubts": ["At the highest saddle the closed shell isn't the lowest electronic state. With opposite spins free to part, and no net moment, a single point is lower in r²SCAN by 0.07 eV; in HSE06, on r²SCAN's structure in the smaller cell, by 0.14 eV. At HSE06's own highest saddle no such fall was found. The barrier as calculated is the closed shell's, and so may be too high."]}, "warnings_in_any_run_including_those_set_aside": {"cutoff_below_recommended": "The cutoff of 420 eV is below the recommended 500 eV.", "changed_spin": "The magnetic moment of an atom or the cell changed by 0.2 Bohr magnetons between two SCF runs.", "changed_orbitals": "An atom's p, d or f electrons moved to other orbitals or atoms between two SCF runs.", "neb_electronic_states": "The barrier may be based on energies from two different electronic states.", "neb_end_point": "The first end point is at least 1.255 eV higher than another geometry on the same side of the energy maximum, so the barrier from this end point is underestimated.", "lost_moment": "An atom or the cell lost its initial magnetic moment."}, "run_times": ["a first look at one charge, with several r²SCAN relaxations side by side, in our DFT code (97 atoms): 623 s on 16 vCPUs (AMD EPYC).", "a stretch of the search, which is many r²SCAN relaxations and elastic bands, in our DFT code, 6 runs (97 to 289 atoms): 820 to 8,312 s each on 16 vCPUs (AMD EPYC).", "r²SCAN single point, in our DFT code, 2 runs (97 atoms): 19 s each on 16 vCPUs (AMD EPYC).", "r²SCAN single point, at the higher cutoff and on the finer mesh, in our DFT code, 3 runs (289 atoms): 330 to 376 s each on 16 vCPUs (AMD EPYC).", "relaxations in r²SCAN and then in HSE06, in our DFT code (97 atoms): 99 s on 16 vCPUs (AMD EPYC).", "elastic bands in r²SCAN and then in HSE06, with their ends' relaxations, in our DFT code, 2 runs (97 atoms): 799 to 1,062 s each on 16 vCPUs (AMD EPYC).", "HSE06 single point, in our DFT code (97 atoms): 146 s on 16 vCPUs (Intel Xeon).", "r²SCAN single points that test a closed shell against spin-polarised states, in our DFT code (289 atoms): 703 s on 16 vCPUs (AMD EPYC).", "r²SCAN and HSE06 single points that test a closed shell against spin-polarised states, in our DFT code, 2 runs (97 atoms): 358 to 550 s each on 16 vCPUs (AMD EPYC)."]}